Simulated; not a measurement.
{"material": "amorphous Ge₀.₇Si₀.₃O₂ on Ge₇Sn", "family": "amorphous insulators on silicon, germanium and other cubic channels", "design": {"channel": "Ge7Sn", "host": "Ge", "guest": "Si", "share": 0.3, "nitrogen": 0}, "what": "one periodic stack of amorphous Ge₀.₇Si₀.₃O₂ and Ge₇Sn(001), with two interfaces", "formula": "Sn12Ge111O116Si15", "method": "A stack is periodic, with two abrupt interfaces on Ge₇Sn(001), and has no native oxide, interlayer, hydrogen or fixed charge. The insulator has just enough extra anions to take the electrons of the faces' cut bonds. The channel is an unstrained, ordered cell of eight atoms, and not a random alloy. The insulator was melted and quenched between the faces by the learned potential PET-MAD, with every mass set to 25 u, under restraints that keep the channel whole, its back bonds free of anions, the anions apart and the film unpolarised. Then r²SCAN relaxed it for up to about eight steps at one k-point, with the channel's inner planes held, and lined up the two sides by the potentials at their atoms. The insulator's edges are medians over 6 cells of the glass alone, which PET-MAD quenched and r²SCAN relaxed. They are from PBE0 with 1/ε∞ of exact exchange, in one snapshot of PET-MAD's zero-point and 300 K vibrations. The channel's edges are HSE06's at r²SCAN's lattice, with the valence edge raised as spin–orbit coupling raises r²SCAN's. The code is our DFT code, but for the channel's lattice and spin–orbit shift and the glass's ε∞, which are VASP's.", "check_against_measurements": {"summary": "This method failed its check, against internal photoemission from one group on 12 channels and photoemission from seven groups on silicon. Between channels, a change in the insulator's conduction edge over the channel's valence edge was 0.68 eV off (root mean square), where 0.5 was allowed and predicting no change gives 0.70. A change of insulator was 0.69 eV off for electrons, against 0.64, and 0.87 for holes, against 0.92. Without silica, both were about twice as far off as predicting no change. Against internal photoemission, the conduction edges of insulators other than silica lay 0.5 eV too low on silicon, on average, and 0.5 eV too high on germanium. Barriers for holes were 0.7 eV too high on average, and Al₂O₃'s and HfO₂'s on silicon 0.9 to 2.3 eV too high. Nine of the alloy channels weren't compared, SiGe among them. The channel's gap, which the barrier for electrons subtracts, is unchecked, as are the density, the permittivity and the bonds.", "properties": {}}, "caveats": ["The potential feels no long-range field, and it sets where the ions near the interface end up, and so the interface's dipole. Melting eight pairs again in r²SCAN moved their mean barriers by up to 0.7 eV, and the standard errors leave that out.", "A stack has a gap if r²SCAN gives it over 0.3 eV at its one k-point. The others are averaged in, and the mean is unsound if they are the majority.", "By our own rule, a cell is partly crystallised if its cations' strongest Bragg peak is over half a perfect crystal's. Glassy ones have 0.15 to 0.4 of it, and some lie between.", "The hybrid's gaps of these glasses can miss those of real films by about 2 eV either way. Silica's is 9.9 eV against a measured 8.9 (Afanas'ev and Stesmans, 2000)."], "caution": "Some of these results are doubtful; see the notes after them.", "this_stack": {"electron_barrier_ev": 2.568, "hole_barrier_ev": 4.857, "r2scan_gap_at_one_k_point_ev": 0.15}, "mean_of_all_stacks": {"electron_barrier_ev": 2.435, "hole_barrier_ev": 4.993, "percent_with_a_gap": 50.0}, "partly_crystallised": false, "strongest_bragg_peak_of_the_cations": 0.189, "mean_atom_of_the_channel_faces": {"bonds_to_insulator_anions": 2.188, "bonds_to_insulator_cations": 0.0, "bonds_along_the_face": 0.125, "share_with_under_four_bonds": 0.0}, "largest_force_left_ev_angstrom": 0.078, "quench_ps": 14.4, "structure_from_learned_potential": {"lattice_angstrom": [[11.592, 0.0, 0.0], [0.0, 11.592, 0.0], [0.0, 0.0, 34.402]], "sites_fractional": [["Ge", 0.0173, 0.0448, 0.4096], ["Ge", 0.2093, 0.2511, 0.418], ["Ge", 0.9924, 0.4933, 0.4181], ["Ge", 0.2423, 0.8537, 0.4428], ["Ge", 0.4952, 0.9615, 0.4217], ["Ge", 0.7789, 0.3085, 0.4445], ["Ge", 0.53, 0.5386, 0.4209], ["Ge", 0.7467, 0.7573, 0.4224], ["Ge", 0.1203, 0.3831, 0.3733], ["Sn", 0.3825, 0.133, 0.3872], ["Ge", 0.1397, 0.8949, 0.3784], ["Sn", 0.3518, 0.6551, 0.3889], ["Ge", 0.6382, 0.3812, 0.3845], ["Sn", 0.8435, 0.1573, 0.3814], ["Ge", 0.6216, 0.8672, 0.3754], ["Sn", 0.8786, 0.6372, 0.3762], ["Ge", 0.9973, 0.2535, 0.3356], ["Ge", 0.2635, 0.0092, 0.3367], ["Ge", 0.0163, 0.7645, 0.3371], ["Ge", 0.2566, 0.505, 0.3378], ["Ge", 0.5096, 0.2583, 0.3405], ["Ge", 0.7471, 0.9983, 0.3376], ["Ge", 0.4947, 0.7442, 0.3365], ["Ge", 0.7482, 0.4984, 0.3367], ["Ge", 0.125, 0.125, 0.2962], ["Ge", 0.375, 0.375, 0.2962], ["Ge", 0.125, 0.625, 0.2962], ["Ge", 0.375, 0.875, 0.2962], ["Ge", 0.625, 0.125, 0.2962], ["Ge", 0.875, 0.375, 0.2962], ["Ge", 0.625, 0.625, 0.2962], ["Ge", 0.875, 0.875, 0.2962], ["Ge", 0.0041, 0.9959, 0.2555], ["Ge", 0.2459, 0.2541, 0.2555], ["Ge", 0.0041, 0.4959, 0.2555], ["Ge", 0.2459, 0.7541, 0.2555], ["Ge", 0.5041, 0.9959, 0.2555], ["Ge", 0.7459, 0.2541, 0.2555], ["Ge", 0.5041, 0.4959, 0.2555], ["Ge", 0.7459, 0.7541, 0.2555], ["Ge", 0.125, 0.375, 0.212], ["Sn", 0.375, 0.125, 0.212], ["Ge", 0.125, 0.875, 0.212], ["Sn", 0.375, 0.625, 0.212], ["Ge", 0.625, 0.375, 0.212], ["Sn", 0.875, 0.125, 0.212], ["Ge", 0.625, 0.875, 0.212], ["Sn", 0.875, 0.625, 0.212], ["Ge", 0.0041, 0.2541, 0.1685], ["Ge", 0.2459, 0.9959, 0.1685], ["Ge", 0.0041, 0.7541, 0.1685], ["Ge", 0.2459, 0.4959, 0.1685], ["Ge", 0.5041, 0.2541, 0.1685], ["Ge", 0.7459, 0.9959, 0.1685], ["Ge", 0.5041, 0.7541, 0.1685], ["Ge", 0.7459, 0.4959, 0.1685], ["Ge", 0.125, 0.125, 0.1278], ["Ge", 0.375, 0.375, 0.1278], ["Ge", 0.125, 0.625, 0.1278], ["Ge", 0.375, 0.875, 0.1278], ["Ge", 0.625, 0.125, 0.1278], ["Ge", 0.875, 0.375, 0.1278], ["Ge", 0.625, 0.625, 0.1278], ["Ge", 0.875, 0.875, 0.1278], ["Ge", 0.0074, 0.9874, 0.086], ["Ge", 0.2455, 0.2547, 0.0845], ["Ge", 0.995, 0.4987, 0.0855], ["Ge", 0.2556, 0.7459, 0.0839], ["Ge", 0.4912, 0.0055, 0.088], ["Ge", 0.7546, 0.2545, 0.0857], ["Ge", 0.5126, 0.4879, 0.0835], ["Ge", 0.7534, 0.7497, 0.089], ["Ge", 0.103, 0.3613, 0.0413], ["Sn", 0.3883, 0.144, 0.0383], ["Ge", 0.1274, 0.8587, 0.0411], ["Sn", 0.3683, 0.5981, 0.0367], ["Ge", 0.6492, 0.3797, 0.0388], ["Sn", 0.8889, 0.1243, 0.0408], ["Ge", 0.6278, 0.883, 0.0537], ["Sn", 0.913, 0.6668, 0.0428], ["Ge", 0.0481, 0.2391, 0.9791], ["Ge", 0.2226, 0.0235, 0.006], ["Ge", 0.0927, 0.7414, 0.9775], ["Ge", 0.2103, 0.4856, 0.9963], ["Ge", 0.5805, 0.2055, 0.9985], ["Ge", 0.7198, 0.0138, 0.0054], ["Ge", 0.5686, 0.7647, 0.9983], ["Ge", 0.7621, 0.5507, 0.0024], ["O", 0.2494, 0.3477, 0.4556], ["O", 0.8281, 0.5515, 0.6682], ["O", 0.824, 0.8397, 0.6522], ["O", 0.2092, 0.7387, 0.4745], ["Ge", 0.4329, 0.2464, 0.866], ["Ge", 0.2793, 0.0405, 0.5116], ["O", 0.6112, 0.5658, 0.5199], ["Si", 0.2241, 0.3373, 0.9191], ["Ge", 0.1344, 0.7668, 0.6159], ["O", 0.9644, 0.9408, 0.4424], ["O", 0.8393, 0.1982, 0.5501], ["O", 0.0605, 0.2963, 0.8375], ["O", 0.9485, 0.4442, 0.8973], ["O", 0.2408, 0.8904, 0.748], ["Si", 0.2531, 0.9043, 0.9267], ["Ge", 0.6357, 0.6671, 0.788], ["Si", 0.6358, 0.0504, 0.7367], ["O", 0.5404, 0.2548, 0.9511], ["O", 0.8086, 0.8199, 0.8924], ["O", 0.0914, 0.5965, 0.5221], ["O", 0.7269, 0.0556, 0.8485], ["Ge", 0.3293, 0.9355, 0.7084], ["Ge", 0.318, 0.5228, 0.7028], ["Si", 0.9067, 0.8884, 0.481], ["Ge", 0.7517, 0.127, 0.8051], ["Ge", 0.2933, 0.9786, 0.5987], ["Ge", 0.9713, 0.5313, 0.5425], ["Ge", 0.5618, 0.9803, 0.5091], ["Ge", 0.9133, 0.4802, 0.703], ["O", 0.54, 0.3895, 0.5533], ["O", 0.1677, 0.6826, 0.8735], ["Ge", 0.865, 0.1327, 0.922], ["O", 0.5986, 0.9678, 0.4596], ["O", 0.445, 0.6636, 0.9827], ["O", 0.7346, 0.0228, 0.7689], ["Ge", 0.5028, 0.336, 0.6945], ["O", 0.4008, 0.2593, 0.5899], ["Ge", 0.5119, 0.2199, 0.7805], ["O", 0.6761, 0.6671, 0.9829], ["O", 0.6656, 0.0724, 0.5284], ["O", 0.5131, 0.0808, 0.759], ["O", 0.6321, 0.7155, 0.6784], ["O", 0.698, 0.4043, 0.481], ["O", 0.3891, 0.4848, 0.6034], ["O", 0.0994, 0.1545, 0.4338], ["O", 0.9876, 0.0255, 0.6445], ["Si", 0.9681, 0.1628, 0.6471], ["O", 0.0487, 0.6067, 0.4474], ["Si", 0.2382, 0.8296, 0.7897], ["Ge", 0.8825, 0.5522, 0.7898], ["O", 0.2749, 0.3984, 0.9588], ["Ge", 0.8688, 0.8695, 0.9357], ["Si", 0.9805, 0.1813, 0.8408], ["O", 0.9043, 0.3979, 0.4468], ["O", 0.1309, 0.7374, 0.791], ["Ge", 0.5854, 0.3682, 0.9215], ["O", 0.0614, 0.5436, 0.8241], ["O", 0.9624, 0.5457, 0.7459], ["O", 0.4539, 0.4763, 0.6878], ["Si", 0.4703, 0.607, 0.9373], ["O", 0.8334, 0.185, 0.658], ["O", 0.0206, 0.8412, 0.5912], ["O", 0.2006, 0.6483, 0.5942], ["Si", 0.8224, 0.4745, 0.915], ["Ge", 0.7839, 0.7034, 0.8628], ["O", 0.6371, 0.3456, 0.6705], ["O", 0.2065, 0.7884, 0.948], ["O", 0.2273, 0.4003, 0.7094], ["Ge", 0.3261, 0.3027, 0.4969], ["O", 0.164, 0.9611, 0.8971], ["O", 0.0575, 0.78, 0.6606], ["O", 0.6496, 0.2386, 0.8015], ["Ge", 0.5073, 0.8506, 0.9178], ["O", 0.6806, 0.6215, 0.4439], ["O", 0.2846, 0.9979, 0.9599], ["O", 0.3026, 0.5887, 0.7474], ["O", 0.8677, 0.4327, 0.8201], ["O", 0.2906, 0.621, 0.6646], ["O", 0.791, 0.8164, 0.4674], ["O", 0.0579, 0.216, 0.6793], ["O", 0.8358, 0.4994, 0.9609], ["Si", 0.4115, 0.3874, 0.5711], ["Ge", 0.9964, 0.4275, 0.8493], ["O", 0.3954, 0.8506, 0.4365], ["Si", 0.7944, 0.1131, 0.5158], ["O", 0.5466, 0.4941, 0.9462], ["O", 0.5112, 0.3713, 0.8775], ["O", 0.4753, 0.2884, 0.4872], ["Ge", 0.2591, 0.5644, 0.8748], ["O", 0.764, 0.9024, 0.9712], ["Ge", 0.1317, 0.348, 0.6744], ["O", 0.9514, 0.5801, 0.5901], ["O", 0.9971, 0.7912, 0.4964], ["O", 0.715, 0.1094, 0.9215], ["O", 0.4278, 0.0454, 0.5057], ["O", 0.9863, 0.2312, 0.6058], ["O", 0.6717, 0.1719, 0.7174], ["O", 0.2261, 0.9727, 0.5529], ["Si", 0.0835, 0.6842, 0.4852], ["O", 0.2207, 0.9252, 0.8236], ["O", 0.1146, 0.2606, 0.9332], ["O", 0.2541, 0.8575, 0.6249], ["O", 0.6185, 0.7874, 0.759], ["O", 0.7267, 0.6321, 0.6065], ["O", 0.9051, 0.2016, 0.8799], ["O", 0.5498, 0.8463, 0.5323], ["O", 0.2571, 0.0976, 0.6265], ["Ge", 0.9601, 0.8792, 0.6377], ["O", 0.0891, 0.0992, 0.9958], ["O", 0.9012, 0.213, 0.964], ["O", 0.6207, 0.9532, 0.704], ["O", 0.9731, 0.3806, 0.5445], ["O", 0.6387, 0.8534, 0.6078], ["Ge", 0.7521, 0.2666, 0.6898], ["O", 0.4427, 0.7106, 0.596], ["O", 0.5257, 0.8803, 0.9675], ["O", 0.8967, 0.6777, 0.8257], ["O", 0.5211, 0.1303, 0.878], ["O", 0.2433, 0.1856, 0.5128], ["O", 0.8654, 0.5831, 0.5083], ["Si", 0.9025, 0.2984, 0.5754], ["Ge", 0.8322, 0.5289, 0.6175], ["Si", 0.6392, 0.0601, 0.8845], ["O", 0.7325, 0.3659, 0.9114], ["O", 0.312, 0.251, 0.8963], ["O", 0.0227, 0.8427, 0.8516], ["Ge", 0.3261, 0.2295, 0.6321], ["O", 0.405, 0.2371, 0.8163], ["O", 0.4159, 0.2288, 0.6729], ["Ge", 0.5712, 0.8112, 0.7116], ["Ge", 0.729, 0.5607, 0.4909], ["O", 0.4413, 0.9682, 0.5912], ["O", 0.3679, 0.8718, 0.9021], ["O", 0.8925, 0.1754, 0.804], ["O", 0.8424, 0.3538, 0.718], ["Ge", 0.5123, 0.8371, 0.5821], ["O", 0.7479, 0.5835, 0.7697], ["O", 0.1835, 0.4386, 0.8886], ["O", 0.0263, 0.4538, 0.6701], ["O", 0.5432, 0.7043, 0.9141], ["O", 0.7956, 0.186, 0.475], ["O", 0.8155, 0.3861, 0.5999], ["Ge", 0.709, 0.7532, 0.6368], ["O", 0.2169, 0.3341, 0.633], ["O", 0.2167, 0.9793, 0.4704], ["O", 0.6029, 0.9278, 0.8909], ["O", 0.9623, 0.7621, 0.9517], ["O", 0.3249, 0.5296, 0.8308], ["O", 0.3535, 0.584, 0.914], ["O", 0.0577, 0.0685, 0.8418], ["O", 0.5178, 0.5751, 0.7869], ["O", 0.1109, 0.5892, 0.9771], ["O", 0.9371, 0.0, 0.925], ["Si", 0.1155, 0.9475, 0.8535], ["Ge", 0.0641, 0.7018, 0.835], ["Ge", 0.3369, 0.6194, 0.6156], ["O", 0.4232, 0.8075, 0.7082], ["O", 0.6618, 0.7212, 0.8347], ["Ge", 0.3731, 0.6127, 0.7913], ["O", 0.3567, 0.7593, 0.8009], ["O", 0.3208, 0.4046, 0.5348], ["O", 0.4882, 0.3237, 0.7451], ["Ge", 0.5471, 0.4224, 0.5034], ["O", 0.4708, 0.4985, 0.4652], ["O", 0.8719, 0.9943, 0.51], ["O", 0.7675, 0.581, 0.8909]]}, "structure_after_r2scan": {"lattice_angstrom": [[11.592, 0.0, 0.0], [0.0, 11.592, 0.0], [0.0, 0.0, 34.402]], "sites_fractional": [["Ge", 0.0081, 0.0435, 0.4108], ["Ge", 0.1976, 0.2493, 0.4198], ["Ge", 0.9754, 0.4912, 0.4202], ["Ge", 0.2269, 0.8512, 0.4446], ["Ge", 0.4773, 0.9576, 0.422], ["Ge", 0.7563, 0.3111, 0.4447], ["Ge", 0.516, 0.5449, 0.4217], ["Ge", 0.7344, 0.7563, 0.4222], ["Ge", 0.1104, 0.3833, 0.3755], ["Sn", 0.3733, 0.1348, 0.3886], ["Ge", 0.1318, 0.8945, 0.3794], ["Sn", 0.3436, 0.6581, 0.3856], ["Ge", 0.627, 0.3869, 0.3855], ["Sn", 0.8375, 0.1564, 0.3809], ["Ge", 0.6111, 0.8699, 0.3763], ["Sn", 0.8723, 0.6393, 0.3776], ["Ge", 0.9932, 0.2514, 0.3357], ["Ge", 0.2592, 0.0064, 0.3372], ["Ge", 0.013, 0.7621, 0.3371], ["Ge", 0.2503, 0.501, 0.3378], ["Ge", 0.5072, 0.2562, 0.3407], ["Ge", 0.7442, 0.9961, 0.3375], ["Ge", 0.4931, 0.7436, 0.3355], ["Ge", 0.7459, 0.498, 0.3371], ["Ge", 0.125, 0.125, 0.2962], ["Ge", 0.375, 0.375, 0.2962], ["Ge", 0.125, 0.625, 0.2962], ["Ge", 0.375, 0.875, 0.2962], ["Ge", 0.625, 0.125, 0.2962], ["Ge", 0.875, 0.375, 0.2962], ["Ge", 0.625, 0.625, 0.2962], ["Ge", 0.875, 0.875, 0.2962], ["Ge", 0.0041, 0.9959, 0.2555], ["Ge", 0.2459, 0.2541, 0.2555], ["Ge", 0.0041, 0.4959, 0.2555], ["Ge", 0.2459, 0.7541, 0.2555], ["Ge", 0.5041, 0.9959, 0.2555], ["Ge", 0.7459, 0.2541, 0.2555], ["Ge", 0.5041, 0.4959, 0.2555], ["Ge", 0.7459, 0.7541, 0.2555], ["Ge", 0.125, 0.375, 0.212], ["Sn", 0.375, 0.125, 0.212], ["Ge", 0.125, 0.875, 0.212], ["Sn", 0.375, 0.625, 0.212], ["Ge", 0.625, 0.375, 0.212], ["Sn", 0.875, 0.125, 0.212], ["Ge", 0.625, 0.875, 0.212], ["Sn", 0.875, 0.625, 0.212], ["Ge", 0.0041, 0.2541, 0.1685], ["Ge", 0.2459, 0.9959, 0.1685], ["Ge", 0.0041, 0.7541, 0.1685], ["Ge", 0.2459, 0.4959, 0.1685], ["Ge", 0.5041, 0.2541, 0.1685], ["Ge", 0.7459, 0.9959, 0.1685], ["Ge", 0.5041, 0.7541, 0.1685], ["Ge", 0.7459, 0.4959, 0.1685], ["Ge", 0.125, 0.125, 0.1278], ["Ge", 0.375, 0.375, 0.1278], ["Ge", 0.125, 0.625, 0.1278], ["Ge", 0.375, 0.875, 0.1278], ["Ge", 0.625, 0.125, 0.1278], ["Ge", 0.875, 0.375, 0.1278], ["Ge", 0.625, 0.625, 0.1278], ["Ge", 0.875, 0.875, 0.1278], ["Ge", 0.009, 0.9851, 0.0864], ["Ge", 0.243, 0.2568, 0.0852], ["Ge", 0.9917, 0.5007, 0.0861], ["Ge", 0.2542, 0.7475, 0.0847], ["Ge", 0.4903, 0.0058, 0.0889], ["Ge", 0.7527, 0.2558, 0.0863], ["Ge", 0.5134, 0.4856, 0.0838], ["Ge", 0.7536, 0.7489, 0.0892], ["Ge", 0.0975, 0.3623, 0.0427], ["Sn", 0.3851, 0.1439, 0.0394], ["Ge", 0.1331, 0.8653, 0.0415], ["Sn", 0.3619, 0.5939, 0.0399], ["Ge", 0.6477, 0.3779, 0.0384], ["Sn", 0.8761, 0.113, 0.0443], ["Ge", 0.624, 0.8804, 0.0552], ["Sn", 0.9078, 0.6638, 0.0416], ["Ge", 0.0344, 0.2374, 0.9826], ["Ge", 0.2227, 0.0277, 0.0058], ["Ge", 0.083, 0.7446, 0.9821], ["Ge", 0.2043, 0.4871, 0.9984], ["Ge", 0.5731, 0.2041, 0.0007], ["Ge", 0.7087, 0.0122, 0.0061], ["Ge", 0.5597, 0.7622, 0.0008], ["Ge", 0.7545, 0.5498, 0.0032], ["O", 0.2273, 0.3449, 0.459], ["O", 0.8034, 0.5477, 0.6697], ["O", 0.7999, 0.8235, 0.6562], ["O", 0.1902, 0.7372, 0.4766], ["Ge", 0.4167, 0.2401, 0.8699], ["Ge", 0.2636, 0.0404, 0.5146], ["O", 0.5894, 0.5731, 0.5198], ["Si", 0.2114, 0.3352, 0.9225], ["Ge", 0.1119, 0.7696, 0.6202], ["O", 0.9576, 0.9377, 0.4436], ["O", 0.8193, 0.1991, 0.5495], ["O", 0.0442, 0.2906, 0.8388], ["O", 0.9323, 0.4436, 0.8969], ["O", 0.21, 0.8906, 0.7488], ["Si", 0.2419, 0.9051, 0.9282], ["Ge", 0.6154, 0.6697, 0.7888], ["Si", 0.6124, 0.0492, 0.7383], ["O", 0.5267, 0.2515, 0.9538], ["O", 0.7941, 0.8102, 0.8955], ["O", 0.0718, 0.5998, 0.5262], ["O", 0.7096, 0.0512, 0.8498], ["Ge", 0.3001, 0.9346, 0.7095], ["Ge", 0.29, 0.5193, 0.7067], ["Si", 0.8924, 0.8893, 0.4813], ["Ge", 0.7323, 0.1234, 0.8065], ["Ge", 0.2748, 0.9795, 0.6021], ["Ge", 0.9515, 0.5317, 0.5452], ["Ge", 0.5402, 0.9807, 0.5109], ["Ge", 0.8901, 0.4791, 0.7044], ["O", 0.5175, 0.3997, 0.5548], ["O", 0.1521, 0.6823, 0.8771], ["Ge", 0.8511, 0.1321, 0.9236], ["O", 0.5748, 0.9677, 0.4617], ["O", 0.4355, 0.6619, 0.9859], ["O", 0.7143, 0.0218, 0.7694], ["Ge", 0.4781, 0.3355, 0.6984], ["O", 0.3869, 0.2651, 0.5935], ["Ge", 0.4907, 0.2157, 0.7837], ["O", 0.6657, 0.6651, 0.9845], ["O", 0.6505, 0.0643, 0.5305], ["O", 0.4915, 0.0768, 0.7621], ["O", 0.5959, 0.7165, 0.6777], ["O", 0.6767, 0.4065, 0.483], ["O", 0.3667, 0.4871, 0.6069], ["O", 0.089, 0.1516, 0.4358], ["O", 0.9531, 0.0211, 0.6494], ["Si", 0.9411, 0.1596, 0.6493], ["O", 0.0266, 0.6022, 0.4519], ["Si", 0.2142, 0.8289, 0.7903], ["Ge", 0.8598, 0.5509, 0.7903], ["O", 0.2661, 0.3951, 0.9616], ["Ge", 0.8592, 0.8671, 0.9371], ["Si", 0.9609, 0.178, 0.8423], ["O", 0.8855, 0.3962, 0.4485], ["O", 0.1113, 0.733, 0.7933], ["Ge", 0.5711, 0.365, 0.9243], ["O", 0.0548, 0.5393, 0.828], ["O", 0.9396, 0.5485, 0.7466], ["O", 0.4273, 0.4753, 0.6926], ["Si", 0.4567, 0.6051, 0.9406], ["O", 0.8078, 0.1874, 0.6609], ["O", 0.9955, 0.8403, 0.5957], ["O", 0.1809, 0.6531, 0.5984], ["Si", 0.8067, 0.4726, 0.9151], ["Ge", 0.7672, 0.6995, 0.8638], ["O", 0.6123, 0.3495, 0.6747], ["O", 0.1979, 0.795, 0.9528], ["O", 0.1992, 0.3966, 0.7122], ["Ge", 0.3035, 0.3024, 0.5006], ["O", 0.15, 0.957, 0.8984], ["O", 0.0353, 0.7802, 0.665], ["O", 0.629, 0.2343, 0.8042], ["Ge", 0.4939, 0.8469, 0.9202], ["O", 0.6679, 0.6215, 0.4445], ["O", 0.2779, 0.0055, 0.9586], ["O", 0.2742, 0.577, 0.7527], ["O", 0.8555, 0.4288, 0.8193], ["O", 0.2655, 0.6193, 0.6688], ["O", 0.7762, 0.8195, 0.4669], ["O", 0.0337, 0.212, 0.6808], ["O", 0.8256, 0.5051, 0.9601], ["Si", 0.3909, 0.3924, 0.5736], ["Ge", 0.9817, 0.4236, 0.8493], ["O", 0.3803, 0.8458, 0.4382], ["Si", 0.7746, 0.1125, 0.5154], ["O", 0.5323, 0.4913, 0.9487], ["O", 0.4956, 0.3649, 0.8806], ["O", 0.4524, 0.2931, 0.4903], ["Ge", 0.2447, 0.565, 0.8794], ["O", 0.7556, 0.9001, 0.9728], ["Ge", 0.1074, 0.3438, 0.6761], ["O", 0.9268, 0.5794, 0.593], ["O", 0.9779, 0.791, 0.4989], ["O", 0.7012, 0.1066, 0.9232], ["O", 0.4124, 0.0575, 0.5129], ["O", 0.9602, 0.2236, 0.6075], ["O", 0.6448, 0.1727, 0.7196], ["O", 0.2134, 0.9678, 0.5558], ["Si", 0.0644, 0.6838, 0.488], ["O", 0.197, 0.9235, 0.8245], ["O", 0.0985, 0.2648, 0.9369], ["O", 0.2278, 0.8641, 0.63], ["O", 0.6032, 0.7875, 0.7585], ["O", 0.6974, 0.6225, 0.6086], ["O", 0.8858, 0.2027, 0.8813], ["O", 0.5154, 0.8478, 0.5344], ["O", 0.237, 0.1012, 0.6284], ["Ge", 0.9329, 0.8741, 0.6421], ["O", 0.0868, 0.1002, 0.9974], ["O", 0.8886, 0.2098, 0.966], ["O", 0.5946, 0.9542, 0.705], ["O", 0.9562, 0.3809, 0.5482], ["O", 0.6253, 0.8487, 0.6063], ["Ge", 0.7272, 0.2682, 0.6927], ["O", 0.4235, 0.715, 0.6035], ["O", 0.5135, 0.8764, 0.9697], ["O", 0.8816, 0.6708, 0.8271], ["O", 0.5046, 0.1232, 0.8814], ["O", 0.223, 0.1843, 0.5175], ["O", 0.844, 0.5818, 0.512], ["Si", 0.881, 0.2953, 0.5765], ["Ge", 0.8073, 0.5237, 0.6189], ["Si", 0.6248, 0.0556, 0.8867], ["O", 0.7182, 0.3626, 0.9143], ["O", 0.2967, 0.2445, 0.9004], ["O", 0.0046, 0.8358, 0.8547], ["Ge", 0.3065, 0.2328, 0.6342], ["O", 0.3863, 0.231, 0.8203], ["O", 0.3915, 0.2294, 0.6762], ["Ge", 0.5448, 0.8122, 0.7125], ["Ge", 0.7101, 0.5613, 0.4921], ["O", 0.4241, 0.9669, 0.5992], ["O", 0.3556, 0.8686, 0.9034], ["O", 0.8728, 0.1728, 0.8055], ["O", 0.8189, 0.3542, 0.7209], ["Ge", 0.4912, 0.8379, 0.5847], ["O", 0.7238, 0.5791, 0.7719], ["O", 0.1739, 0.4356, 0.8916], ["O", 0.0016, 0.4494, 0.6714], ["O", 0.5284, 0.7003, 0.9161], ["O", 0.767, 0.1852, 0.4747], ["O", 0.7927, 0.3808, 0.6016], ["Ge", 0.6827, 0.7461, 0.6376], ["O", 0.1946, 0.3346, 0.6351], ["O", 0.2077, 0.9776, 0.473], ["O", 0.5917, 0.9226, 0.8936], ["O", 0.9578, 0.7649, 0.9529], ["O", 0.3187, 0.5381, 0.8363], ["O", 0.3355, 0.585, 0.9196], ["O", 0.0327, 0.062, 0.8447], ["O", 0.4966, 0.5801, 0.7874], ["O", 0.1085, 0.5922, 0.9786], ["O", 0.9225, 0.9988, 0.9245], ["Si", 0.095, 0.9428, 0.8558], ["Ge", 0.0493, 0.6957, 0.838], ["Ge", 0.3156, 0.6209, 0.62], ["O", 0.3964, 0.8095, 0.713], ["O", 0.6476, 0.7258, 0.835], ["Ge", 0.3521, 0.6148, 0.7939], ["O", 0.3359, 0.7629, 0.8002], ["O", 0.2956, 0.4043, 0.5386], ["O", 0.4633, 0.3203, 0.7489], ["Ge", 0.5257, 0.428, 0.5044], ["O", 0.4525, 0.5017, 0.4649], ["O", 0.8568, 0.9975, 0.5093], ["O", 0.7456, 0.5727, 0.8892]]}, "definitions": "The barrier for holes is the channel's valence edge less the insulator's, and that for electrons is the insulator's conduction edge less the channel's. By our own rule, the glass's valence edge passes over one filled level for every 20 anions, which in oxides usually puts it 0.2 to 0.7 eV under the highest, and with nitrogen can put it further. Its conduction edge passes over up to as many empty levels that are spread over fewer than ten atoms.", "notes_on_the_results": {"caveats": ["The channel has next to no gap in this calculation, and any that the real one has would lower the barrier for electrons."]}, "run_times": ["r²SCAN and HSE06 on the channel's crystal in our DFT code (8 atoms): 55 s on 16 vCPUs (Intel Xeon).", "melt, quench and vibrations of the glass with PET-MAD, 6 runs (111 atoms): 1,515 to 1,641 s each on 4 vCPUs (AMD EPYC).", "r²SCAN relaxation of the glass in our DFT code, 6 runs (111 atoms): 100 to 684 s each on 16 vCPUs (AMD EPYC).", "levels of the glass in our DFT code, once with HSE06 and twice with dielectric-dependent PBE0, 6 runs (111 atoms): 326 to 715 s each on 16 vCPUs (AMD EPYC, Intel Xeon).", "melt and quench of the insulator on the channel with PET-MAD, 10 runs (254 atoms): 689 to 1,844 s each on 16 vCPUs (AMD EPYC, Intel Xeon).", "r²SCAN relaxation of the stack in our DFT code, 10 runs (254 atoms): 304 to 1,324 s each on 16 vCPUs (AMD EPYC, Intel Xeon)."]}